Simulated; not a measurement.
{"film": "amorphous In–Ga–Zn oxide (In:Ga:Zn = 2:1:1)", "defect": "an oxygen vacancy", "method": "Plane-wave PAW DFT in VASP 6.6.1, with the potentials In_d, Ga_d_GW, Zn, O and H, at 450 eV, in a periodic amorphous cell of about 72 metal atoms, made self-consistent at the one k-point (¼, ¼, ¼). Each run begins with a rough one in PBEsol, which in a charged cell gives a BRMIX warning, as it starts from neutral atoms. Every run is a single point at a structure that r²SCAN relaxed in our DFT code, in a cell that a learned potential had quenched. A defect's structure is a minimum from a search about one site. It needn't be the lowest there, nor its charge the stable one. The cell has one defect for about 100 O, and a uniform background cancels any charge. Its O are matched to the perfect film's by the least movement, which also names any vacant site, and a distance from the defect is from the nearest of that site and its H. r²SCAN and LAK are meta-GGAs, and HSE06 is a screened hybrid. A shift is a core electron's binding energy, as XPS sees it, less its element's mean in the perfect cell. An initial-state shift has no hole, and is that of the depth of r²SCAN's 1s level, for the metals too. A shift with the hole comes from the cost in total energy of taking an electron from one atom's O 1s, In 3d, Ga 2p or Zn 2p shell and out of the cell, while the valence electrons relax, without spin, and the atoms and the other core electrons are held. That cost less the 1s level's depth is set against its mean over eight O, or two atoms of that metal, drawn at random from the perfect cell, and the difference is added to the initial-state shift. A defect's cell is aligned with the perfect one on the levels of the half of the atoms that lie furthest from the defect. The atoms described are any hydroxyl's O, the nearest metal to any H on metal and, where electrons are trapped, the nearby metal or pair of metals whose spheres gain most s electrons in r²SCAN. Beside an H, those must also match the metals that hold the electrons in our DFT code. If that leaves no O or no metal, the most changed one is added, which is that within 4 Å whose 1s level the defect moves most, up or down. In, Ga and Zn count as bonded to O within 2.65, 2.35 and 2.5 Å, and to H within 2.45, 2.2 and 2.25, and H to O within 1.3.", "film's_making": "The film is modelled by 8 cubic, periodic and stoichiometric cells of 171 atoms, with no surface and no hydrogen of their own. A learned potential cooled each from a melt, at 10 K/ps from 1,900 to 700 K, at no pressure. r²SCAN relaxed the cells to zero pressure, though a cube keeps a shear stress of about 1 GPa, and aged them: it put a vacancy (neutral, and +2) or a proton at each O, or a hydride beside each metal atom, relaxed, undid that and relaxed again, and kept any form that was over 0.04 eV lower with no O–O or metal–metal bond. A wider search can still find lower ones. A sputtered or ALD film isn't made so, and its structure may differ.", "known_errors": "An initial-state shift can have the wrong sign beside a defect: in our first 450 or so defects, r²SCAN's hole added 0.4 to 1.0 eV at a hydroxyl, and took 0.3 to 1.0 eV from a metal with trapped electrons, 0.2 ± 0.1 from a hydride's metal and 0.1 ± 0.2 from an O beside a vacancy. Beside a charged defect that was alone, with no free carriers, the shifts would be roughly 0.2 eV higher for each positive charge and lower for each negative one, which can be 100% of them, and that isn't added. The few drawn atoms leave the zero of the shifts with a hole unsure by about 0.04 eV, or 8% of a shift of 0.5 eV. In five defects' cells, a cutoff of 600 eV or four k-points moved r²SCAN's shifts by at most 0.01 eV, or 2% of their mean size. Between gases, such shifts were within about 5% of those of PySCF with all electrons, though each metal had only two or three gases. No larger cell was tried, and no second code has repeated a film.", "lab_check": "Against hydroxyls' measured O 1s shifts in eight crystalline hydroxides and oxyhydroxides, r²SCAN's were 14% (0.16 eV) off on average, mostly too small, which passes our bar of 25%. LAK's and HSE06's were 12% off. In amorphous InGaZnO₄, ZnGa₂O₄ and ZnAl₂O₄, seven separations of O 1s from a metal's line, less the same in that metal's own oxide, were 92% (0.23 eV) off in r²SCAN, which misses that bar, though the sources themselves scatter by 0.1 to 0.3 eV. The shifts of metal–metal bonds in GaSe and InSe had the right sign and were 33% too small, but are too few for a test. No shift at a vacancy or a hydride was checked.", "series": "XPS shifts: oxygen vacancies in amorphous In–Ga–Zn oxide (In:Ga:Zn = 2:1:1)", "cell": {"name": "cell 8, site 147", "atoms_with_no_defect": "In36 Ga18 Zn18 O99", "side_Å": 12.94, "film's_density_g/cm³": 6.1}, "charge": "+2", "metals_about_the_vacant_site_in_the_perfect_film": "In2Ga", "atoms_within_4_Å_of_the_defect_or_described_below,_by_their_numbers_in_this_cell,_xyz_in_Å": "the vacant site: 0.00 0.00 0.00; In 28: 0.61 -1.67 0.97; O 110: -0.86 -0.31 1.98; O 115: 2.15 -0.66 -0.16; In 18: 1.35 0.30 -1.86; Ga 45: -2.03 0.83 1.19; O 114: 1.70 2.06 -0.65; O 74: -1.47 2.33 0.16; O 121: -2.75 0.06 -0.38; O 105: -0.48 1.00 -2.57; O 91: -1.35 -2.58 -0.05; O 129: 1.73 -0.29 2.48; In 25: 2.76 1.05 1.02; O 158: 0.80 -1.51 -2.83; In 14: -2.37 1.63 -1.78; O 164: 1.23 -3.18 -0.41; Ga 47: -2.87 -1.77 -0.81; O 161: 1.37 2.44 2.05; In 11: 0.40 3.44 0.29; In 16: 0.40 1.06 3.47; O 168: -1.86 -2.01 -2.57; In 4: -0.15 -3.37 -2.01; O 102: 0.36 -2.96 2.58", "about_this_form": ["The film doesn't go back once this defect is undone, so its changes include a lasting rearrangement."], "atoms": [{"line": "O 1s of atom 110", "is": "the most changed O within 4 Å", "neighbours_(and_how_many_O_each_metal_has)": "Ga at 1.82 Å (4 O), In at 2.25 Å (6 O), In at 2.31 Å (6 O), In at 2.39 Å (6 O)", "from_the_defect_Å": 2.19, "in_the_perfect_film": "Ga at 1.82 Å (5 O), In at 2.15 Å (6 O), In at 2.30 Å (6 O), In at 2.53 Å (6 O)", "moved_from_there_Å": 0.46, "initial-state_shift_in_r²SCAN_eV": 0.74, "of_which_the_change_from_the_perfect_film_eV": 0.59, "shift_with_the_hole_eV": {"r²SCAN": 0.68, "LAK": 0.7, "HSE06": 0.7}}, {"line": "In 3d of atom 18", "is": "the most changed metal within 4 Å", "neighbours": "O at 2.08, 2.11, 2.12, 2.13 and 2.17 Å; nearest metal Zn at 2.96 Å", "from_the_defect_Å": 2.32, "in_the_perfect_film": "O at 2.07, 2.12, 2.14, 2.17, 2.23 and 2.23 Å; nearest metal Zn at 3.03 Å", "moved_from_there_Å": 0.27, "initial-state_shift_in_r²SCAN_eV": 0.2, "of_which_the_change_from_the_perfect_film_eV": 0.71, "shift_with_the_hole_eV": {"r²SCAN": 0.17, "LAK": 0.17, "HSE06": 0.21}}], "other_atoms_within_4_Å": {"columns": "the atom (and its neighbours), its distance from the defect in Å, its initial-state shift in r²SCAN, and the change in that from the perfect film, in eV", "rows": ["In 28 (6 O) 2.03 0.28 0.40", "O 115 (In4, was In3Ga) 2.25 0.34 0.28", "Ga 45 (4 O, was 5 O) 2.50 0.79 0.36", "O 114 (In3Zn) 2.75 0.29 0.41", "O 74 (In3Ga) 2.76 1.26 0.17", "O 121 (InGa2Zn) 2.78 0.68 0.06", "O 105 (In3, was In4) 2.80 0.05 0.06", "O 91 (In2Ga2) 2.91 0.42 0.00", "O 129 (In3Ga) 3.04 -0.15 -0.28", "In 25 (6 O) 3.12 0.41 0.05", "O 158 (In4) 3.30 0.00 0.16", "In 14 (6 O) 3.38 0.14 -0.11", "O 164 (In3) 3.44 -0.59 -0.15", "Ga 47 (5 O) 3.46 0.32 0.01", "O 161 (In3Zn) 3.47 0.43 0.28", "In 11 (6 O) 3.48 0.39 0.15", "In 16 (6 O) 3.65 0.53 0.26", "O 168 (In3Ga) 3.75 0.14 0.01", "In 4 (6 O) 3.93 0.10 -0.12", "O 102 (In2Zn) 3.94 -0.22 -0.03"]}, "initial-state_shifts_in_r²SCAN_of_the_cell's_98_O": {"mean_change_from_the_perfect_film_of_the_13_within_4_Å_eV": 0.12, "greatest_eV": {"here": 1.26, "at_the_same_sites_in_the_perfect_film": 1.08}, "number_over_+0.8_eV": {"here": 6, "at_the_same_sites_in_the_perfect_film": 3}}, "rough_addition_to_the_shifts_beside_the_defect_if_it_were_alone,_with_no_background_or_free_carriers,_as_a_point_charge_in_the_film's_calculated_static_permittivity_eV": 0.37, "mean_seconds_for_one_hole_on_16_vCPUs,_with_the_last_two_starting_from_r²SCAN's_orbitals": {"the start in PBEsol": 181, "r²SCAN": 294, "LAK": 395, "HSE06": 2022}, "run_times": ["r²SCAN ground state, with core levels and field gradients, in VASP, 2 runs (170 to 171 atoms): 891 to 1,074 s each on 16 vCPUs (AMD EPYC, Intel Xeon).", "single points with a core hole in r²SCAN, then LAK, then HSE06, in VASP, 2 runs (170 atoms): 2,749 to 3,035 s each on 16 vCPUs (AMD EPYC).", "LAK ground state, with core levels and field gradients, in VASP (170 atoms): 690 s on 16 vCPUs (Intel Xeon).", "HSE06 ground state, with core levels and field gradients, in VASP (170 atoms): 4,720 s on 16 vCPUs (AMD EPYC)."]}